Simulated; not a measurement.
{"formula": "CeRhAs", "space_group": "Cmcm", "property": "a calculation that gave no result", "of": "the elastic constants, and the bulk, shear and Young's moduli, in a hybrid", "method": {"name": "small strains in a hybrid, starting from the crystal as relaxed in r²SCANh", "program": "dft", "in_general": "The crystal is strained slightly along each independent direction, in the hybrid that relaxed it and its own magnetic order. Each cell's atoms are relaxed on a coarse k-mesh, and r²SCAN's change of stress on a fine one corrects for that, except in a magnetic or correlated insulator, or where a strain nearly closes r²SCAN's gap. The moduli are Hill's means at 0 K. The DFT code relaxes the crystal and each strained cell's atoms, and gives the stresses. Our own scripts combine them and fit the constants."}, "notes": ["Its times may leave out other runs that it had begun."], "structure": {"cell": {"a": 4.282, "b": 7.268, "c": 8.152}, "sites": [["Ce", "4a", 0, 0, 0], ["Rh", "4c", 0, 0.3279, 0.25], ["As", "4c", 0, 0.6642, 0.25]], "relaxed_in": "r²SCANh", "starting_structure": "a measured one from the Crystallography Open Database"}, "notes_on_the_results": {"notes": ["The electrons did not reach self-consistency."]}, "run_times": {"this_calculation": ["r²SCAN relaxation in a fixed cell for the elastic constants, stopped by an error (24 atoms, 6×6×6 k-mesh, spin-polarised): 28 min on 16 vCPUs (Intel Xeon).", "r²SCAN relaxation in a fixed cell for the elastic constants, with its SCF unconverged, 7 runs (24 atoms, 6×6×6 k-mesh, spin-polarised): 10 to 34 min each on 16 vCPUs, summing to 2.4 h.", "r²SCAN relaxation in a fixed cell for the elastic constants (24 atoms, 6×6×6 k-mesh, spin-polarised, 7 steps): 43 min on 16 vCPUs (AMD EPYC).", "Together these used 58 vCPU-hours."]}}